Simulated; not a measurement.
{"formula": "Ac2Zr2O7", "space_group": "Fd-3m", "property": "effective masses", "method": {"name": "r²SCAN without spin–orbit coupling or phonons, as the bare bands' conductivity masses, averaged over each edge's carriers at 300 K", "program": "The DFT code and BoltzTraP2 26.3.1", "known_error": "In our tests against HSE06 with spin–orbit coupling, r²SCAN's mean masses were 8% off for the electrons of 12 semiconductors and 13% off for the holes of nine, which were mostly too light."}, "notes": ["The distance to the next band is the least at one k-point, among the states within 0.1 eV of the edge.", "Spin–orbit coupling on its heavy atoms can change the masses markedly.", "Spin–orbit coupling splits a degenerate valence top, and in our tests on nine cubic crystals made the holes' density-of-states mass 1.8 times lighter.", "The remaining notes are on the crystal's structure and ground state.", "The gap in r²SCAN is typically 20 to 30% too narrow, by our tests.", "With spin–orbit coupling a gap in r²SCAN is usually too narrow, so it needn't be nearer the real one than the gap without."], "structure": {"origin_choice": 2, "cell": {"a": 11.01}, "sites": [["Ac", "16c", 0, 0, 0], ["Zr", "16d", 0.5, 0.5, 0.5], ["O", "8a", 0.125, 0.125, 0.125], ["O", "48f", 0.4228, 0.125, 0.125]], "relaxed_in": "r²SCAN", "starting_structure": "a calculated one from the Alexandria database"}, "values": {"electron_mass_mₑ": 0.73, "electron_density_of_states_mass_mₑ": 0.68, "effective_density_of_conduction_states_at_300_K_per_cm3": 1.4e+19, "conduction_bottom_at": "Γ", "distance_to_the_next_conduction_band_eV": 0.43, "hole_mass_mₑ": 1.8, "hole_density_of_states_mass_mₑ": 3.9, "effective_density_of_valence_states_at_300_K_per_cm3": 2e+20, "valence_top_at": "Γ", "distance_to_the_next_valence_band_eV": 0.0}, "ground_state": {"method": "r²SCAN", "program": "dft", "energy_above_hull_meV_per_atom": 0, "magnetic_order": "none"}, "notes_on_the_results": {"notes": ["Three bands meet at the valence top, to within 5 meV."]}, "run_times": {"this_property": ["r²SCAN single point with band energies (22 atoms, 3×3×3 k-mesh, bands at 16 k-points): 20 s on 4 vCPUs (Intel Xeon).", "r²SCAN single point with band energies, 4 runs (22 atoms, 3×3×3 k-mesh): from 26 s (bands at 80 k-points) to 94 s (bands at 320 k-points) on 16 vCPUs (Intel Xeon), summing to 3.4 min.", "BoltzTraP2, band interpolation and Boltzmann transport (22 atoms, 13 bands, 261 irreducible k-points): 7 s on 4 vCPUs (Intel Xeon).", "Together these used 56 vCPU-minutes."]}}